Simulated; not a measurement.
{"formula": "CsTl", "space_group": "Fddd", "property": "refractive index and optical absorption", "method": {"name": "r²SCAN with spin–orbit coupling, by independent particles, with the shift that would give HSE06's gap without the coupling, and without excitons, local fields or phonons", "program": "dft", "known_error": "In our tests it missed 15 measured gaps of compounds of Tl, Pb or Bi by 0.4 eV on average, mostly too low, and eight refractive indices were 4% too high."}, "notes": ["Each transition is smeared by 0.1 eV, which limits how well an onset is placed."], "caution": "The crystal's structure or ground state is in some doubt; see the notes after the results.", "structure": {"origin_choice": 2, "cell": {"a": 9.43, "b": 15.169, "c": 32.697}, "sites": [["Cs", "16f", 0.125, 0.2538, 0.125], ["Cs", "16g", 0.125, 0.125, 0.2749], ["Cs", "16g", 0.125, 0.125, 0.466], ["Tl", "16f", 0.125, 0.5027, 0.125], ["Tl", "32h", 0.0596, 0.3719, 0.9283]], "relaxed_in": "r²SCAN", "starting_structure": "a calculated one from the Open Quantum Materials Database"}, "values": {"refractive_index_at_long_wavelengths": 4.08, "electronic_permittivity": 16.6, "refractive_index_at_589_nm": 2.6, "refractive_index_at_589_nm_by_polarisation": {"along a": 2.83, "along b": 2.67, "along c": 2.3}, "birefringence_at_long_wavelengths": 0.822, "birefringence_at_589_nm": 0.537, "abbe_number": null, "onset_of_direct_absorption_at_1_per_μm_eV": 0.51, "onset_above_band_gap_eV": 0.05, "onset_of_direct_absorption_at_10_per_μm_eV": 0.83, "direct_absorption_at_589_nm_per_μm": 51, "efficiency_of_an_ideal_solar_cell_0.5_μm_thick_by_direct_absorption_percent": 12.7}, "ground_state": {"method": "r²SCAN", "program": "dft", "energy_above_hull_meV_per_atom": 0, "magnetic_order": "none"}, "notes_on_the_results": {"notes": ["Every transition is moved up by 0.04 eV, which without the coupling would make the least direct gap 0.60 eV, as in HSE06. The coupling narrows r²SCAN's least direct gap by 0.14 eV, to 0.42 eV, which the shift makes 0.46 eV. The band gap is taken as 0.46 eV too, since the change in r²SCAN's would leave the one in HSE06 at 0.48 eV, above that direct gap.", "Some polarisation reaches 1 per μm at 0.48 eV, and at 0.58 eV all of them do, a spread of 0.09 eV. By axis, it is first reached at 0.48 eV along a, 0.58 eV along b and 0.51 eV along c.", "Up to 7 eV, the mean ε₂, smoothed by 0.1 eV, has peaks of 17 at 1.5 eV and 3.5 at 4.7 eV.", "Light of 589 nm lies above the direct gap, so the index there is the real part of a complex one, which we haven't tested and which can change fast with the wavelength. The mean index doesn't rise from 656 nm to 486, where it is 2.95 and 2.39, so it has no Abbe number.", "Sunlight (AM1.5G) offers 66.8 mA/cm² above the band gap of 0.46 eV, of which a film 500 nm thick on a mirror, with no reflection at its front, absorbs 65.8. With only the radiative loss of a perfect absorber with that gap, a film's efficiency would be 12.7%.", "Without the coupling, by the same functional and shift, absorption would reach 1 per μm at 0.65 eV, which is 0.12 eV above its band gap of 0.53 eV; the spread between polarisations would be 0.22 eV; at 589 nm the absorption would be 53 per μm and the index 2.74; a film's efficiency would be 15.2%.", "The onsets share the error of HSE06's gap. In our tests on 27 semiconductors to which it gave under 1 eV, HSE06 missed the measured gap by 0.2 eV on average.", "The remaining notes are on the crystal's structure and ground state.", "The ground state's band edges weren't searched for again with spin–orbit coupling, so its gap with that may be too wide.", "In r²SCAN, a gap as narrow as this crystal's is often half the real one, or less."]}, "run_times": {"this_property": ["r²SCAN single point (24 atoms, 15 k-points): 19 s on 4 vCPUs (AMD EPYC).", "r²SCAN single point (24 atoms, 48 k-points): 16 s on 16 vCPUs (AMD EPYC).", "HSE06 single point with band energies (24 atoms, 9 k-points, bands at 5 k-points): 50 s on 32 vCPUs (AMD EPYC).", "r²SCAN+SOC single point with band energies (24 atoms, 15 k-points, with a search for the band edges over many further k-points): 46 s on 16 vCPUs (AMD EPYC).", "r²SCAN+SOC ground state and band symmetries (24 atoms, 4×4×4 k-mesh): 13 min on 16 vCPUs (AMD EPYC).", "r²SCAN+SOC single point with independent-particle optics (24 atoms, 20 k-points, 160-point k-mesh for the optics, 642 bands): 13 min on 16 vCPUs (AMD EPYC).", "r²SCAN single point with independent-particle optics, 2 runs (24 atoms, 321 bands): 82 s (32 k-points, k·p interpolation between the k-points) and 2.2 min (20 k-points, 160-point k-mesh for the optics) on 16 vCPUs (AMD EPYC).", "Together these used 8.5 vCPU-hours."]}}